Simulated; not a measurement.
{"formula": "TlSe", "space_group": "I4/mcm", "property": "Seebeck coefficient against doping and temperature", "of": {"carriers": "holes"}, "method": {"name": "Boltzmann equation at a constant relaxation time, on HSE06's bands with spin–orbit coupling, as our own script fitted them to its levels and r²SCAN's", "program": "The DFT code and BoltzTraP2 26.3.1", "known_error": "In our tests on five undoped semimetals at 300 K, it had the wrong sign in two, and missed the measured coefficients by 8 to 79 μV/K, while it gave another, Fe₂VAl, a false gap of about 1 eV. In later tests with the DFT code on ScAs and WSi₂, whose bands overlap by over 1 eV, it had the right signs, and missed their small coefficients by up to 7 μV/K. In our tests on 16 doped crystals with gaps under 1 eV in r²SCAN, it missed 66 measured coefficients by 20 μV/K in the median, and nine in ten by under 70."}, "notes": ["The undoped values hang on the gap, and the coefficient above all on the assumption that electrons and holes have the same relaxation time. At 300 K they hold only for a perfect crystal, since a real one's defects can outnumber so few carriers.", "Each mass is that of one parabolic band with as many holes and the same conductivity or Seebeck coefficient. Those are of the holes alone, and count the undoped crystal's own among them.", "The values without an axis are for grains of all orientations side by side.", "While one sign of carrier conducts, the coefficient depends on how the relaxation time changes with energy, and not on its length. The second set of values has scattering in proportion to the density of states, which in doped crystals missed measurements by more, nearly always falling short, and sometimes had the wrong sign.", "The highest power factor is sought among the dopings of 10¹⁷ to 10²¹ per cm³ that give the coefficient the carriers' own sign, and leave the Fermi level within 0.5 eV of the gap.", "Doping only moves the Fermi level in the static crystal's bands, which is crude at 10²¹ per cm³. Phonon drag and polarons are left out, and whether the crystal can be so doped or so heated isn't calculated."], "caution": "Some of these results are doubtful; see the notes after them.", "values": {"net_doping_per_cm3": [1e+18, 1e+19, 1e+20, 1e+21], "seebeck_coefficient_microvolt_per_K": {"300 K": [386, 197, 60, null], "600 K": [268, 278, 112, null], "900 K": [-86, 216, 152, null]}, "seebeck_coefficient_with_scattering_by_density_of_states_microvolt_per_K": {"300 K": [341, 156, 34, null], "600 K": [295, 231, 70, null], "900 K": [34, 212, 100, null]}, "seebeck_coefficient_by_axis_microvolt_per_K": {"a": {"300 K": [385, 196, 58, null], "600 K": [324, 276, 108, null], "900 K": [4, 246, 147, null]}, "c": {"300 K": [394, 205, 69, null], "600 K": [51, 289, 128, null], "900 K": [-280, 101, 173, null]}}, "conductivity_over_relaxation_time_1e18_per_ohm_m_s": {"300 K": [0.07, 0.69, 6.2, null], "600 K": [0.089, 0.65, 5.9, null], "900 K": [0.5, 0.74, 5.6, null]}, "conductivity_over_relaxation_time_by_axis_1e18_per_ohm_m_s": {"a": {"300 K": [0.09, 0.89, 7.7, null], "600 K": [0.11, 0.82, 7.4, null], "900 K": [0.51, 0.89, 6.8, null]}, "c": {"300 K": [0.03, 0.3, 3.1, null], "600 K": [0.054, 0.31, 3.1, null], "900 K": [0.48, 0.45, 3.1, null]}}, "undoped_seebeck_coefficient_microvolt_per_K": {"300 K": -277, "600 K": -174, "900 K": -143}, "undoped_seebeck_coefficient_with_scattering_by_density_of_states_microvolt_per_K": {"300 K": -91, "600 K": -37, "900 K": -13}, "undoped_seebeck_coefficient_by_axis_microvolt_per_K": {"a": {"300 K": -93, "600 K": -62, "900 K": -54}, "c": {"300 K": -661, "600 K": -401, "900 K": -317}}, "undoped_conductivity_over_relaxation_time_1e18_per_ohm_m_s": {"300 K": 0.00037, "600 K": 0.07, "900 K": 0.51}, "undoped_conductivity_over_relaxation_time_by_axis_1e18_per_ohm_m_s": {"a": {"300 K": 0.00038, "600 K": 0.07, "900 K": 0.51}, "c": {"300 K": 0.00036, "600 K": 0.07, "900 K": 0.52}}, "undoped_carriers_of_each_sign_per_cm3": {"300 K": 1900000000000000.0, "600 K": 3.9e+17, "900 K": 3.2e+18}, "fermi_level_below_the_valence_band_top_eV": {"300 K": [-0.05, 0.02, 0.17, null], "600 K": [-0.15, -0.03, 0.15, null], "900 K": [-0.19, -0.1, 0.12, null]}, "conductivity_mass_in_electron_masses": {"300 K": [0.4, 0.41, 0.46, null], "600 K": [0.43, 0.44, 0.47, null], "900 K": [0.46, 0.47, 0.5, null]}, "seebeck_mass_in_electron_masses": {"300 K": [0.43, 0.43, 0.44, null], "600 K": [0.44, 0.44, 0.44, null], "900 K": [0.44, 0.44, 0.45, null]}, "highest_power_factor_over_relaxation_time_1e10_W_per_m_K2_s": {"300 K": 2.9, "600 K": 7.7, "900 K": 13}, "doping_at_that_power_factor_per_cm3": {"300 K": 2e+19, "600 K": 6e+19, "900 K": 1e+20}, "seebeck_coefficient_at_that_power_factor_microvolt_per_K": {"300 K": 136, "600 K": 141, "900 K": 142}, "gap_of_these_bands_eV": 0.44}, "structure": {"cell": {"a": 8.022, "c": 7.028}, "sites": [["Tl", "4a", 0, 0, 0.25], ["Tl", "4b", 0, 0.5, 0.25], ["Se", "8h", 0.1802, 0.6802, 0]], "relaxed_in": "r²SCAN+rVV10", "starting_structure": "a measured one from the Crystallography Open Database"}, "ground_state": {"method": "r²SCAN+rVV10", "program": "dft", "energy_above_hull_meV_per_atom": 0, "magnetic_order": "none"}, "notes_on_the_results": {"notes": ["The bands are r²SCAN's, corrected by a fit to HSE06's own levels at 36 k-points. Near the edges the fit misses a point that is left out of it by about 2 meV, on average.", "The bands have a gap of 0.44 eV, against a gap of 0.13 eV in r²SCAN with spin–orbit coupling.", "Within 0.3 eV of their top, the valence bands have maxima at the zone-boundary point k = (1, 0, 0) (one valley). Here k is in the reciprocal axes of the conventional cell. Valleys with a barrier of under 15 meV between them count as one. Where two bands cross, the interpolation can make the crossing look like a valley.", "The sums count the calculated bands' states within 1.2 eV of the band edges, with BoltzTraP2's limit on the Fermi function's argument (fd._FD_XMAX) set to 60. For the second set, our script finds the mean squared velocity at each energy in bins of 0.005 meV, on up to eight randomly shifted k-meshes.", "BoltzTraP2 interpolated the bands from 219 k-points that symmetry leaves distinct, and misses further points near the edges by about 1 meV. As a check, the sums were repeated with those further points in the interpolation, with other random shifts. That changes the given tables of Seebeck coefficients and conductivities by 4% or less, with a coefficient's size taken as at least 86 μV/K and at most 500.", "The undoped crystal's own electrons and holes change the coefficient by 10 μV/K or more up to 10¹⁸ per cm³ at 600 K and up to 10¹⁹ at 900 K, and the second set's often at heavier doping and lower temperature too. Those values, of which some even have their sign reversed, hang on the gap, and on giving electrons and holes the same relaxation time.", "A null Seebeck coefficient at one doping is where the Fermi level would lie over 0.5 eV beyond the gap, which wasn't calculated.", "The remaining notes are on the crystal's structure and ground state.", "Learned potentials relaxed some other structures of this formula and put them higher, and DFT didn't calculate them, so one may still be lower.", "In r²SCAN+rVV10, a gap as narrow as this crystal's is often half the real one, or less."]}, "run_times": {"this_property": ["r²SCAN single point, 2 runs (8 atoms): 5 s (45 k-points) and 16 s (192 k-points) on 4 vCPUs (AMD EPYC).", "r²SCAN single point with band energies, 5 runs (8 atoms, 5×5×5 k-mesh): from 8 s (bands at 16 k-points) to 13 s (bands at 60 k-points) on 4 vCPUs (AMD EPYC), summing to 46 s.", "r²SCAN+SOC single point with band energies, 6 runs (8 atoms, 5×5×5 k-mesh): from 5 s (bands at 5 k-points) to 35 s (bands at 105 k-points) on 16 vCPUs (AMD EPYC), summing to 95 s.", "Gaussian-process model of a hybrid's correction to the bands, 3 runs: 1 s each on 4 vCPUs, summing to 3 s.", "HSE06+SOC single point with band energies, 2 runs (8 atoms, 3×3×3 k-mesh, light settings): 84 s (bands at 12 k-points) and 86 s (bands at 18 k-points) on 16 vCPUs (AMD EPYC).", "BoltzTraP2, band interpolation and Boltzmann transport, 2 runs (8 atoms, 4 bands): 6 s (255 irreducible k-points) and 9 s (219 irreducible k-points) on 4 vCPUs (AMD EPYC).", "BoltzTraP2, band interpolation and search for valleys (8 atoms, 4 bands, 219 irreducible k-points): 2 s on 4 vCPUs (AMD EPYC).", "Together these used 76 vCPU-minutes."]}}